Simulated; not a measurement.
{"formula": "ScSb3Te6", "space_group": "R-3m", "property": "electric field gradients and quadrupole couplings", "method": {"name": "r²SCAN+rVV10", "program": "dft", "known_error": "In our tests on 74 crystals, 83 quadrupole couplings of various elements lay typically 10% from the measured ones, and within 25% four times in five, though small ones can be far off."}, "notes": ["The gradients are for atoms at rest. Vzz is the tensor's principal value of largest size. A coupling is the size of eQVzz/h, for the isotope's tabulated quadrupole moment Q (Stone, IAEA, INDC(NDS)-0833, 2021). A site's number counts its element's sites in the structure's order.", "Spin–orbit coupling is left out, which can move the gradients at and beside Sb and Te. In our tests it moved some heavy elements' by next to nothing, and Bi's in Bi₂Se₃ by over half.", "The remaining notes are on the crystal's structure and ground state.", "Without spin–orbit coupling, a narrow gap in r²SCAN+rVV10 of a compound of Sb, Te, Hg or Tl can be too wide as well as too narrow."], "caution": "Some of these results are doubtful; see the notes after them.", "values": {"sites": {"Sc": {"Vzz_1e21_V_per_m2": -0.35, "asymmetry": 0.0, "isotope": "45Sc", "quadrupole_coupling_size_MHz": 1.84, "highest_NQR_line_MHz": 0.393}, "Sb": {"Vzz_1e21_V_per_m2": -2.68, "asymmetry": 0.86, "Vzz_axis": "at 50° to its shortest bond (to Te)", "isotope": "121Sb", "quadrupole_coupling_size_MHz": 35.1, "highest_NQR_line_MHz": 9.51}, "Te1": {"Vzz_1e21_V_per_m2": 15.1, "asymmetry": 0.0}, "Te2": {"Vzz_1e21_V_per_m2": -4.65, "asymmetry": 0.0}, "Te3": {"Vzz_1e21_V_per_m2": -16.8, "asymmetry": 0.83}, "Te4": {"Vzz_1e21_V_per_m2": -33.0, "asymmetry": 0.18}}}, "structure": {"cell": {"a": 8.486, "c": 31.159}, "sites": [["Sc", "6c", 0, 0, 0.3897], ["Sb", "18h", 0.166, 0.834, 0.9348], ["Te", "3a", 0, 0, 0], ["Te", "6c", 0, 0, 0.2133], ["Te", "9e", 0.5, 0, 0], ["Te", "18h", 0.1575, 0.8425, 0.5524]], "relaxed_in": "r²SCAN+rVV10", "starting_structure": "an ordered model of a disordered alloy, made by putting other elements into a structure from the Materials Project or the Crystallography Open Database and relaxing it with the learned potential PET-OMat"}, "ground_state": {"method": "r²SCAN+rVV10", "program": "dft", "energy_above_hull_meV_per_atom": 8, "magnetic_order": "none"}, "notes_on_the_results": {"notes": ["By Löwdin's projections, Sb's p orbital along the axis of Vzz holds 0.93 electrons, and the two across it 0.91 each on average. These counts move charge from anions to cations, so they compare only between sites with like neighbours, and to about 0.03 electron. In our tests an imbalance of under 0.2 electron followed the gradient poorly.", "Where the asymmetry is near 1, Vzz's sign and axis say little."]}, "run_times": {"this_property": ["r²SCAN+rVV10 single point with electric field gradients (20 atoms, 108 k-points): 15 s on 16 vCPUs (AMD EPYC).", "r²SCAN+rVV10 single point (20 atoms, 108 k-points): 25 s on 16 vCPUs (Intel Xeon).", "Together these used 11 vCPU-minutes."]}}